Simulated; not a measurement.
{"formula": "ScPoBr", "space_group": "Pmmn", "property": "lattice thermal conductivity", "of": {"temperature_K": 600}, "method": {"name": "the phonons' Boltzmann equation by relaxation times, with three-phonon and isotope scattering, and wave-like tunnelling between branches, on forces from r²SCAN+rVV10", "program": "The DFT code and phono3py 4.13, with our own scripts for the force constants", "known_error": "In our tests near 300 K, some in PBEsol, crystals that were too anharmonic for this method or had imaginary modes came out at 0.3 to 4 times the measured value."}, "notes": ["The crystal is taken as perfectly ordered, and any mixing of its elements on one kind of site, as in a solid solution, would usually lower the conductivity, and greatly if their masses differ widely.", "Po is taken as one isotope, and the defects that radioactive decay leaves in a real crystal, which lower its conductivity, are left out.", "Wavevectors q are in the reciprocal axes of the conventional cell.", "The vibrations are calculated without spin–orbit coupling, which can shift them with such heavy atoms.", "The remaining notes are on the crystal's structure and ground state.", "Nearly all the compounds of Po from which the hull is built are copies of like elements' compounds, so a missing competing phase is likelier than usual.", "The ground state's two gaps alone don't show whether spin–orbit coupling has inverted the bands.", "Without spin–orbit coupling, the gap in r²SCAN+rVV10 of a compound of Pb, Bi or Po can be far wider than the real one, as it is in PbTe and Bi₂Te₃.", "With spin–orbit coupling a gap in r²SCAN+rVV10 is usually too narrow, unless the bands are inverted, so it needn't be nearer the real one than the gap without."], "caution": "Some of these results are doubtful; see the notes after them.", "values": {"conductivity_W_per_m_K": null}, "structure": {"origin_choice": 2, "cell": {"a": 3.989, "b": 5.972, "c": 7.976}, "sites": [["Sc", "2a", 0.25, 0.25, 0.1394], ["Po", "2b", 0.25, 0.75, 0.1406], ["Br", "2b", 0.25, 0.75, 0.6371]], "relaxed_in": "r²SCAN+rVV10", "starting_structure": "a guess, made by putting other elements into another crystal's structure, with its cell estimated from like compounds, by learned potentials and a fit to DFT's volumes"}, "ground_state": {"method": "r²SCAN+rVV10", "program": "dft", "energy_above_hull_meV_per_atom": 32, "magnetic_order": "none"}, "notes_on_the_results": {"notes": ["The conductivity isn't settled, since the fitted force constants give imaginary phonons, among them one of 2i cm⁻¹ at q = (0, 0, 1/2) (in the Brillouin zone of Pmmn), moving the atoms mostly along a, with 64% of its kinetic energy on Po, 23% on Br and 13% on Sc, which may be the fit's error or a real instability.", "With the imaginary modes simply left out, phono3py gives 2.3 W/(m K) at 600 K, as a mean over directions, with principal values from 0.69 to 3.7. That is by relaxation times and tunnelling, and without four-phonon scattering. It may be far off, and counts as no value. In our test in DFT, five real crystals with modes of up to 110i cm⁻¹ came out at 0.3 to 1.9 times their measured conductivities.", "In its harmonic spectrum, by frozen waves, a mode at Γ or on the zone's boundary is too soft, beside the calculation's noise, to be sure of its frequency or that it's real."]}, "run_times": {"this_property": ["Drawing of randomly displaced supercells: 1 s on 4 vCPUs (AMD EPYC).", "r²SCAN+rVV10 single point, 160 runs: from 18 s (18 atoms, 24 k-points) to 5.2 min (24 atoms, 3×3×3 k-mesh) on 16 vCPUs, summing to 3.5 h.", "r²SCAN DFPT permittivity and Born charges with their ground state (6 atoms, 210 k-points, 1,280-point k-mesh for the field's response in a reduced basis, 6,552-point k-mesh for the sum of the electric susceptibility): 4.8 min on 16 vCPUs (Intel Xeon).", "phono3py, harmonic phonons, after a fit of force constants to given forces (6 atoms, 2,223 q-points): 15 s on 16 vCPUs (AMD EPYC).", "phono3py, phonon Boltzmann transport by relaxation times with three-phonon scattering, after a fit of force constants to given forces (6 atoms, 2,223 q-points): 4.0 min on 16 vCPUs (AMD EPYC).", "Together these used 58 vCPU-hours."]}}